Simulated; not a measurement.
{"formula": "C11H11BrN2O2", "space_group": "P2_1", "property": "Bader charges", "method": {"name": "r²SCAN+rVV10, with Bader's analysis of the density", "program": "our DFT code", "known_error": "In our tests on over 100 crystals, our DFT code's and VASP's mean charges of an element differed by 0.01 e in the median, and by about 0.3 e at most, in perchlorates, where our DFT code's match a calculation with all the electrons."}, "notes": ["Sites are numbered by element in the order of the structure's list, and are given only where an element's atoms differ by 0.05 e or more.", "A Bader charge is not an oxidation state: in a salt it's usually smaller, and in an alloy it also counts how the atoms share the space.", "Our own script averages the atoms' charges, and gives any maximum of the density on a bond between two like atoms of a non-metal or metalloid to those atoms."], "caution": "The crystal's structure or ground state is in some doubt; see the notes after the results.", "structure": {"cell": {"a": 5.089, "b": 16.326, "c": 6.547, "beta": 108.14}, "sites": [["C", "2a", 0.0404, 0, 0.3394], ["C", "2a", 0.1236, 0.914, 0.4051], ["C", "2a", 0.1017, 0.0436, 0.1817], ["C", "2a", 0.1258, 0.5529, 0.5762], ["C", "2a", 0.1208, 0.3542, 0.6524], ["C", "2a", 0.1557, 0.6285, 0.6916], ["C", "2a", 0.2496, 0.5441, 0.4163], ["C", "2a", 0.3082, 0.6939, 0.6502], ["C", "2a", 0.3017, 0.3574, 0.8827], ["C", "2a", 0.4004, 0.61, 0.3775], ["C", "2a", 0.4301, 0.6844, 0.4906], ["H", "2a", 0.0215, 0.1655, 0.0699], ["H", "2a", 0.0471, 0.2918, 0.6104], ["H", "2a", 0.2282, 0.911, 0.5789], ["H", "2a", 0.2243, 0.0272, 0.0799], ["H", "2a", 0.2731, 0.894, 0.3264], ["H", "2a", 0.2567, 0.3691, 0.5562], ["H", "2a", 0.2325, 0.4884, 0.3233], ["H", "2a", 0.335, 0.7502, 0.7418], ["H", "2a", 0.3853, 0.4179, 0.9341], ["H", "2a", 0.4637, 0.3113, 0.9179], ["H", "2a", 0.4449, 0.2326, 0.5448], ["O", "2a", 0.341, 0.1593, 0.8301], ["O", "2a", 0.4532, 0.0308, 0.8558], ["N", "2a", 0.016, 0.6204, 0.8369], ["N", "2a", 0.4569, 0.0997, 0.7794], ["Br", "2a", 0.0909, 0.3315, 0.0842]], "relaxed_in": "r²SCAN+rVV10", "starting_structure": "a measured one from the Crystallography Open Database"}, "values": {"mean_charges_e": {"C": 0.1, "H": 0.11, "O": -0.52, "N": -0.51, "Br": -0.22}, "charges_of_unlike_sites_e": {"C1": 0.01, "C2": 0.04, "C3": 0.35, "C4": -0.01, "C5": 0.03, "C6": 0.45, "C7": 0.01, "C8": 0.01, "C9": -0.04, "C10": 0.26, "C11": 0.0, "H1": 0.48, "H2": 0.04, "H3": 0.03, "H4": 0.15, "H5": 0.01, "H6": 0.02, "H7": 0.11, "H8": 0.06, "H9": 0.1, "H10": 0.08, "H11": 0.09, "N1": -1.34, "N2": 0.32}, "mean_basin_volumes_Å3": {"C": 9.5, "H": 6.0, "O": 15.8, "N": 10.0, "Br": 36.2}}, "ground_state": {"method": "r²SCAN+rVV10", "program": "our DFT code", "energy_above_hull_meV_per_atom": 329, "magnetic_order": "none"}, "notes_on_the_results": {"notes": ["The remaining notes are on the crystal's structure and ground state.", "Its volume ends 7% smaller than in the measured structure from which it began. The calculation leaves out thermal and zero-point expansion.", "In our tests on crystals of molecules, so narrow a gap in r²SCAN+rVV10 was typically 25 to 40% narrower than HSE06's, which may itself be too narrow."]}, "run_times": {"this_property": ["Our DFT code, r²SCAN+rVV10 single point with Bader charges (54 atoms, 80 k-points): 23 s on 16 vCPUs (AMD EPYC)."]}}